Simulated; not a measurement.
{"formula": "NiV2S5", "space_group": "Cmcm", "property": "electric field gradients and quadrupole couplings", "method": {"name": "r²SCAN+rVV10", "program": "our DFT code", "known_error": "In our tests on 74 crystals, none a known magnet or with a U, 83 quadrupole couplings lay typically 10% from the measured ones, but small ones can be far off, and in four salts with nearly degenerate d orbitals Fe's Mössbauer splittings were mostly 1.6 to 3 times too large."}, "notes": ["The gradients are for atoms at rest. Vzz is the tensor's principal value of largest size. A coupling is the size of eQVzz/h, for the isotope's tabulated quadrupole moment Q (Stone, IAEA, INDC(NDS)-0833, 2021). A site's number counts its element's sites in the structure's order.", "The gradient at Ni is less sure than the known error says. In our repeats of gradients over 0.3 × 10²¹ V/m² that passed our other checks, our DFT code's and VASP's sizes differed by over a quarter at 17 of 48 sites of Ni and 12 of 44 of Ir, against 4% of all others.", "The gradients are those of the magnetic state, whose order, uneven filling of the orbitals or slight distortion can give a site a gradient or an asymmetry that the structure's symmetry forbids. Where it makes a site's atoms differ, the largest is given. An NQR line leaves out the hyperfine field of that order, which would split it."], "caution": "Some of these results are doubtful; see the notes after them.", "values": {"sites": {"Ni": {"Vzz_1e21_V_per_m2": -2.76, "asymmetry": 0.63, "isotope": "61Ni", "quadrupole_coupling_size_MHz": 10.8, "highest_NQR_line_MHz": 5.76}, "V": {"Vzz_1e21_V_per_m2": -2.69, "asymmetry": 0.2, "Vzz_axis": "at 47° to its shortest bond (to S)", "isotope": "51V", "quadrupole_coupling_size_MHz": 3.38, "highest_NQR_line_MHz": 0.722}, "S1": {"Vzz_1e21_V_per_m2": 5.63, "asymmetry": 0.21, "isotope": "33S", "quadrupole_coupling_size_MHz": 9.44, "highest_NQR_line_MHz": 4.75}, "S2": {"Vzz_1e21_V_per_m2": -5.94, "asymmetry": 0.64, "isotope": "33S", "quadrupole_coupling_size_MHz": 9.97, "highest_NQR_line_MHz": 5.31}, "S3": {"Vzz_1e21_V_per_m2": 3.75, "asymmetry": 0.9, "isotope": "33S", "quadrupole_coupling_size_MHz": 6.29, "highest_NQR_line_MHz": 3.55}}}, "structure": {"cell": {"a": 3.205, "b": 12.028, "c": 14.551}, "sites": [["Ni", "4c", 0, 0.191, 0.25], ["V", "8f", 0, 0.2811, 0.607], ["S", "4c", 0, 0.8137, 0.25], ["S", "8f", 0, 0.0824, 0.1327], ["S", "8f", 0, 0.3467, 0.0498]], "relaxed_in": "r²SCAN+rVV10", "starting_structure": "a guess, made by putting other elements into another crystal's structure, and relaxing or resizing it with learned potentials"}, "ground_state": {"method": "r²SCAN+rVV10", "program": "our DFT code", "energy_above_hull_meV_per_atom": 103, "magnetic_order": "antiferromagnetic"}, "notes_on_the_results": {"notes": ["By Löwdin's projections, V's d orbitals hold 3.78 electrons, and dxy + dx²−y² − (dxz + dyz)/2 − dz² is −0.06, with z along the axis of Vzz. These counts move charge from anions to cations, so they compare only between sites with like neighbours, and to about 0.03 electron. A positive imbalance makes Vzz more positive, but uneven p orbitals, which aren't counted, often outweigh it.", "At Ni, S1, S2 and S3, a coarser mesh of k-points may change the gradient by up to a quarter, or by 0.04 × 10²¹ V/m² where it is small.", "Where the asymmetry is near 1, Vzz's sign and axis say little.", "The remaining notes are on the crystal's structure and ground state.", "DFT often gives a metal weak moments that the real one lacks, so this one's may not be real.", "The ground state's bands, in r²SCAN+rVV10, touch or overlap only slightly, and that functional can close a real gap."]}, "run_times": {"this_property": ["Our DFT code, r²SCAN+rVV10 single point with electric field gradients, 2 runs (16 atoms, spin-polarised): 3.0 min (300 k-points) and 4.7 min (900 k-points) on 16 vCPUs.", "Our DFT code, r²SCAN+rVV10 single point (16 atoms, 300 k-points, spin-polarised): 2.3 min on 16 vCPUs (AMD EPYC).", "Together these used 2.7 vCPU-hours."]}}